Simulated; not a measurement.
{"step": "SiH* → H* + Si*", "face": "Pt(111)", "about": "Part of a network of reactions for the thermal atomic layer deposition of Pt on itself. The slab was cut from the crystal at rev-vdW-DF2's lattice (a = 3.954 Å), and is 6.8 Å thick, with its lowest 50% of atoms held. In rev-vdW-DF2's tests of this slab with Cl, CO and an adatom, a finer k-mesh than the energies' moved an energy of adsorption by up to 0.02 eV (1.5%), a wider cell (where the site was the same) by 0.03 eV (1.7%), and more held layers by 0.04 eV (2.7%), where the percentages are of those energies' mean size.", "method": "Plane-wave PAW DFT in our DFT code. rev-vdW-DF2 made the structures and vibrations, from starts that learned potentials proposed, and r²SCAN+rVV10, optB88-vdW and RPBE are single points on those structures. optB88-vdW is close kin to rev-vdW-DF2, so their agreement shows little, and RPBE has no dispersion, so it binds large fragments too weakly. A star marks what is adsorbed. Each fragment is alone in its cell on a clean face, where a film that grows is crowded and rough. Energies are electronic, with no zero-point energy unless they say so. The slab is Pt76, with its lowest 38 atoms held, in a cell of 1.29 nm² by 22.5 Å, with a dipole correction. Its k-mesh is 2×2 shifted for structures and 3×3 shifted for energies, which are extrapolated from a Gaussian smearing of 0.2 eV. Each energy had a search for lower electronic states. rev-vdW-DF2's also tested for a magnet, and the other methods have spin only where it found one. Wavenumbers are with the slab held still, so by the reduced mass the stretch of a bond to one of its atoms is too low, by up to about half where that atom is much the lighter. Reactants and products are each at their lowest found, and apart, from runs that aren't among those timed here. Atoms count as bonded within 1.22 times the sum of their covalent radii plus 0.1 Å, and hollows of different stacking aren't told apart.", "search": "The learned potential PET-MAD began 18 scans and 40 guesses with the bonds half made, and refined the lowest, which it also tried at 24 other places. Another learned potential climbed from 32 copies of the lowest tops. DFT tried 3 of the lowest paths, and a lower one may exist. Moves between sites and conformers are taken to be faster than the step. One calculator jumped between all these structures, which is the likely cause of any warning on its trajectory's energy.", "known_errors": ["Against 15 barriers of small molecules on Ru, Rh, Ir and NiAl, derived from measurements (three are those of functionals that match molecular beams, one of them RPBE), the mean absolute error was 0.41 eV (46% of the mean size) in rev-vdW-DF2, 0.50 (55%) in r²SCAN+rVV10, 0.35 (39%) in optB88-vdW and 0.16 (18%) in RPBE. On average rev-vdW-DF2 put the 7 from the gas 0.56 eV (77%) too low, the 5 splittings on the surface 0.29 eV (31%) too low and the 3 recombinations 0.28 eV (22%) too high. In rev-vdW-DF2, 29 differences between them of over 0.2 eV (0.87 on average) were 58% off, and 86% had the right sign. So rev-vdW-DF2 missed our pass mark (0.2 eV and 25%, with differences under 50% off and 85% right in sign). RPBE met it. Trends between faces are barely tested. No measured case had a halogen, a precursor or a large ligand, or was on Mo or a silicide.", "A random 162 steps were searched again on PET-MAD alone, about three times as hard and from another seed. In rev-vdW-DF2 its top was over 0.1 eV lower (about 14% of a typical barrier) in 24, and that much higher in 11. Only 10 of the lower ones were converged saddles that lead to the products, and those were at most 0.5 eV lower.", "As a test of the program alone, VASP made r²SCAN+rVV10 single points on the same structures for 1099 steps of smaller fragments without spin. Its barriers differed from our DFT code's by a mean 0.004 eV (0.6% of their mean size), and by at most 0.03."], "outcome": "The top is a saddle that was converged on DFT's forces, with a negative curvature along its mode. DFT relaxations from its two sides gave the structures before and after it. Those could stop at 0.05 eV/Å, so either may be a shelf and no true minimum.", "top_above_the_reactants_eV": {"rev-vdW-DF2": 0.78, "r²SCAN+rVV10": 0.86, "optB88-vdW": 0.8, "RPBE": 0.83, "range": "0.08 eV, 10% of their mean size (0.08 eV without RPBE)"}, "reaction_energy_eV": {"rev-vdW-DF2": -0.02, "r²SCAN+rVV10": 0.02, "optB88-vdW": 0.04, "RPBE": 0.08, "range": "0.10 eV, of values near zero (0.06 eV without RPBE)", "signs": "too near zero to tell"}, "rates": {"about": "By transition-state theory, at kT/h over the highest in free energy of the top and the two sides, with no tunnelling, diffusion or count of equivalent paths. Where two fragments meet, a constant is per site, and is to be multiplied by both coverages. The adsorbate's atoms vibrate harmonically on a rigid slab, with imaginary modes and those under 50 cm⁻¹ raised to that, which understates the entropy of what is loosely bound.", "°C": [200, 300, 400], "forward": {"rev-vdW-DF2_zero_point_change_to_the_top_eV": -0.05, "rev-vdW-DF2_prefactor_over_the_top_at_300_°C_per_s": "1.0e+13", "log10_rate_constant_per_s": {"rev-vdW-DF2": [5.2, 6.6, 7.6], "r²SCAN+rVV10": [4.4, 6.0, 7.0], "optB88-vdW": [5.0, 6.5, 7.5], "RPBE": [4.7, 6.2, 7.2], "range": [0.8, 0.6, 0.6], "range_without_RPBE": [0.8, 0.6, 0.6]}}, "backward": {"rev-vdW-DF2_zero_point_change_to_the_top_eV": 0.01, "rev-vdW-DF2_prefactor_over_the_top_at_300_°C_per_s": "8.3e+12", "log10_rate_constant_per_s": {"rev-vdW-DF2": [4.2, 5.8, 6.9], "r²SCAN+rVV10": [3.8, 5.5, 6.6], "optB88-vdW": [4.7, 6.1, 7.2], "RPBE": [4.8, 6.3, 7.3], "range": [1.0, 0.8, 0.7], "range_without_RPBE": [0.9, 0.6, 0.6]}}}, "in_rev-vdW-DF2": {"apart": {"SiH*": "Si to 3 Pt", "H*": "H to 3 Pt", "Si*": "Si to 3 Pt"}, "along_the_path": {"before": {"eV_against_the_top_on_the_structures_mesh": -0.77, "parting_Si1–H2_Å": 1.5, "bonded": "Si to 3 Pt"}, "top": {"eV_against_the_top_on_the_structures_mesh": 0.0, "parting_Si1–H2_Å": 1.55, "bonded": "Si to 3 Pt"}, "after": {"eV_against_the_top_on_the_structures_mesh": -0.67, "parting_Si1–H2_Å": 3.17, "bonded": "Si to 3 Pt; H to 2 Pt"}}, "at_the_top": {"bonds_to_the_slab_Å": {"Si1–Pt(s)": [2.29, 2.29, 2.4]}, "own_bonds_Å": {"Si1–H2": 1.55}, "bader_charge_e": 1.15, "bader_charges_e": {"Si1": 1.61, "H2": -0.46}, "work_function_eV": {"clean": 5.95, "with_it": 5.64}, "d_band_centre_of_the_bonded_atoms_when_clean_eV": -2.18, "largest_move_of_a_slab_atom_Å": 0.16, "wavenumbers_cm-1": "764i 218 278 345 511 1844", "structure_Å": "Si1 0.00 0.00 1.65; H2 -0.56 -1.30 2.28; Pt(s) -0.72 -1.68 0.10; Pt(s) -1.08 1.28 0.09; Pt(s) 1.67 0.09 0.09"}}, "run_times": ["a search for a fragment's poses with the learned potential PET-MAD (78 atoms): 85 s on 16 vCPUs (Intel Xeon).", "a search for a step's saddles with the learned potential PET-MAD (78 atoms): 925 s on 16 vCPUs (AMD EPYC).", "rev-vdW-DF2 search for a saddle and its ends in our DFT code, with the learned potential PET-MAD choosing the steps, 2 runs (78 atoms): 1,051 to 1,066 s each on 16 vCPUs (AMD EPYC, Intel Xeon).", "rev-vdW-DF2 relaxation of a slab in our DFT code (76 atoms): 85 s on 16 vCPUs (Intel Xeon).", "rev-vdW-DF2 single point on a slab in our DFT code, with a search for lower electronic states, 3 runs (76 to 78 atoms): 46 to 482 s each on 16 vCPUs (AMD EPYC, Intel Xeon).", "r²SCAN+rVV10 single point on a slab in our DFT code, with a search for lower electronic states, 2 runs (76 to 78 atoms): 208 to 227 s each on 16 vCPUs (AMD EPYC).", "optB88-vdW single point on a slab in our DFT code, with a search for lower electronic states, 2 runs (76 to 78 atoms): 71 to 88 s each on 16 vCPUs (AMD EPYC, Intel Xeon).", "RPBE single point on a slab in our DFT code, with a search for lower electronic states, 2 runs (76 to 78 atoms): 72 to 78 s each on 16 vCPUs (AMD EPYC, Intel Xeon).", "searches for saddles and their ends with a learned potential, and not DFT (78 atoms): 15 s on one shared H100.", "rev-vdW-DF2 force constants of an adsorbate by finite differences in our DFT code (78 atoms): 321 s on 16 vCPUs (Intel Xeon)."]}